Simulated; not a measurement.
{"formula": "TaCo4Pd", "space_group": "F-43m", "property": "relaxed structure and formation energy", "method": {"name": "r²SCAN", "program": "dft", "known_error": "On magnetic metals in our tests, it missed measured formation enthalpies by 0.08 eV per atom and volumes by 2% on average. Its competing phases and elements may have used any of our builds. Put on one zero, their energies agreed within 0.13 meV per atom in nine of ten, but about one magnetic run in fifty ended in another state."}, "notes": ["A learned potential took the relaxation's first steps, and DFT finished it. No distortion of lower symmetry was looked for, except any that an order of spins or orbitals brings, so the crystal may be unstable against one.", "The values with spin–orbit coupling rest on a further run, with no atom moved and the spins started along c. All the others leave it out.", "The hull is built from a list of measured and predicted phases of these elements, in the same method. Most of those were relaxed by a learned potential and then loosely by DFT, which in a few left the potential's cell as it was.", "In our tests the cohesive energies of 22 transition metals missed by 0.4 eV per atom on average, and a compound carries its elements' errors in proportion.", "The states at the Fermi level are averaged over about 0.1 eV.", "Our list of phases has no other structure of this formula, so none was compared.", "r²SCAN puts the magnetic metals Cr, Fe and Co too low in energy beside many of their compounds, so one that has been made can seem unstable, most of all where that element is among its competing phases. In our tests, the formation energies of CoSb, Co₂P, Zr₂Co, HfCo₂, FeGe, FeSi and Cr₃Si lay about 0.1 to 0.2 eV per atom above measured ones, but those of Pt's alloys with Cr or Fe (CrPt₃, FePt, FePt₃ and Fe₃Pt) lay about as far below.", "r²SCAN can give a metal moments that are too large, or that the real one lacks, and can choose the wrong order."], "structure": {"cell": {"a": 6.691}, "sites": [["Ta", "4a", 0, 0, 0], ["Co", "16e", 0.6256, 0.6256, 0.6256], ["Pd", "4c", 0.25, 0.25, 0.25]], "relaxed_in": "r²SCAN", "before_relaxation": {"source": "a calculated one from the Alexandria database", "space_group": "F-43m", "cell": {"a": 6.703}, "sites": [["Ta", "4a", 0, 0, 0], ["Co", "16e", 0.6247, 0.6247, 0.6247], ["Pd", "4c", 0.25, 0.25, 0.25]]}}, "values": {"formation_energy_eV_per_atom": -0.123, "energy_above_hull_meV_per_atom": 30, "cohesive_energy_eV_per_atom": 5.28, "band_gap_eV": 0.0, "states_at_fermi_level_per_eV_per_atom": 1.08, "unenhanced_sommerfeld_coefficient_mJ_per_K2_per_mol_of_atoms": 2.55, "density_g_per_cm3": 11.6, "volume_Å3_per_atom": 12.48, "magnetic_order": "ferromagnetic", "kind_of_order_is_decided_in_this_method": true, "net_moment_μB_per_formula_unit": 6.3, "formation_energy_with_spin_orbit_eV_per_atom": -0.123, "band_gap_with_spin_orbit_eV": 0.0, "states_at_fermi_level_with_spin_orbit_per_eV_per_atom": 1.03, "dimensions_of_bonding": 3, "is_polar": false, "nearest_neighbours_Å": {"Co–Co": 2.35, "Ta–Co": 2.77, "Co–Pd": 2.78}, "neighbours": {"Ta": "12 Co at 2.77 Å and 4 Pd at 2.90 Å", "Co": "6 Co (3 at 2.35 and 3 at 2.38 Å), 3 Ta at 2.77 Å and 3 Pd at 2.78 Å [icosahedron]", "Pd": "12 Co at 2.78 Å and 4 Ta at 2.90 Å"}, "lowest_mixture_of_other_formulas": [{"formula": "Co", "share_of_atoms": 0.556}, {"formula": "TaCo", "space_group": "Pm-3m", "share_of_atoms": 0.222, "formation_energy_eV_per_atom": -0.207, "structure_is_from": "the Materials Project"}, {"formula": "TaPd3", "space_group": "I4/mmm", "share_of_atoms": 0.222, "formation_energy_eV_per_atom": -0.481, "structure_is_from": "the Materials Project"}], "energy_above_that_mixture_meV_per_atom": 30}, "notes_on_the_results": {"notes": ["The formation energy is relative to bcc Ta, ferromagnetic fcc Co (lower in r²SCAN than its usual form) and fcc Pd (ferromagnetic in r²SCAN, unlike the real metal; the moments lower that metal by about 10 meV per Pd atom)."]}, "run_times": {"relaxation_and_ground_state": ["The learned potential PET-OMat, first guess at the structure, which DFT may not use (6 atoms): 8 s on 4 vCPUs (AMD EPYC).", "r²SCAN single point, 2 runs (6 atoms, spin-polarised): 11 s (5×5×5 k-mesh) and 25 s (9×9×9 k-mesh, light settings) on 4 vCPUs (AMD EPYC).", "r²SCAN relaxation (6 atoms, 8×8×8 k-mesh, spin-polarised, 6 steps): 23 s on 4 vCPUs (AMD EPYC).", "r²SCAN relaxation, 3 runs (spin-polarised): from 20 s (6 atoms, 8×8×8 k-mesh, 5 steps) to 26 s (12 atoms, 256 k-points, 6 steps) on 16 vCPUs (AMD EPYC), summing to 69 s.", "r²SCAN single point, 8 runs: from 8 s (6 atoms, 9×9×9 k-mesh, light settings) to 49 s (12 atoms, 432 k-points, spin-polarised, light settings) on 4 vCPUs (AMD EPYC), summing to 3.3 min.", "r²SCAN single point, 4 runs (12 atoms, spin-polarised): from 12 s to 19 s (both of those: 432 k-points, light settings) on 16 vCPUs (AMD EPYC), summing to 62 s.", "r²SCAN single point with band energies (6 atoms, 11×11×11 k-mesh, bands at 108 k-points, spin-polarised): 28 s on 4 vCPUs (AMD EPYC).", "r²SCAN single point with density of states (6 atoms, 6×6×6 k-mesh, 12×12×12 k-mesh for the density of states, spin-polarised): 14 s on 4 vCPUs (AMD EPYC).", "r²SCAN+SOC single point with density of states (6 atoms, 6×6×6 k-mesh, 12×12×12 k-mesh for the density of states): 23 s on 16 vCPUs (AMD EPYC).", "Together these used 62 vCPU-minutes."]}}